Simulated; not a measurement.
{"formula": "Hf3Ir5B2", "space_group": "P4/mbm", "property": "electric field gradients and quadrupole couplings", "method": {"name": "r²SCAN", "program": "dft", "known_error": "These runs use's own PAW data, which differ from the ground state's."}, "notes": ["The gradients are for atoms at rest. Vzz is the tensor's principal value of largest size. A coupling is the size of eQVzz/h, for the isotope's tabulated quadrupole moment Q (Stone, IAEA, INDC(NDS)-0833, 2021). A site's number counts its element's sites in the structure's order.", "Spin–orbit coupling is left out, which can move the gradients at and beside Hf and Ir. In our tests it moved some heavy elements' by next to nothing, and Bi's in Bi₂Se₃ by over half."], "caution": "Some of these results are doubtful; see the notes after them.", "values": {"sites": {"Hf1": {"Vzz_1e21_V_per_m2": -10.2, "asymmetry": 0.0, "isotope": "177Hf", "quadrupole_coupling_size_MHz": 830, "highest_NQR_line_MHz": 178}, "Hf2": {"Vzz_1e21_V_per_m2": 5.7, "asymmetry": 0.17, "isotope": "177Hf", "quadrupole_coupling_size_MHz": 465, "highest_NQR_line_MHz": 99.3}, "Ir1": {"Vzz_1e21_V_per_m2": 14.8, "asymmetry": 0.18, "Vzz_axis": "along c", "isotope": "191Ir", "quadrupole_coupling_size_MHz": 292, "highest_NQR_line_MHz": 147}, "Ir2": {"Vzz_1e21_V_per_m2": 14.3, "asymmetry": 0.34, "Vzz_axis": "along c", "isotope": "191Ir", "quadrupole_coupling_size_MHz": 281, "highest_NQR_line_MHz": 143}, "B": {"Vzz_1e21_V_per_m2": -0.4, "asymmetry": 0.07, "isotope": "11B", "quadrupole_coupling_size_MHz": 0.396, "highest_NQR_line_MHz": 0.198}}}, "structure": {"cell": {"a": 9.236, "c": 3.376}, "sites": [["Hf", "2a", 0, 0, 0], ["Hf", "4g", 0.1761, 0.6761, 0], ["Ir", "2c", 0, 0.5, 0.5], ["Ir", "8j", 0.0727, 0.2202, 0.5], ["B", "4g", 0.3812, 0.8812, 0]], "relaxed_in": "r²SCAN", "starting_structure": "a measured one from the Crystallography Open Database"}, "ground_state": {"method": "r²SCAN", "program": "dft", "energy_above_hull_meV_per_atom": 83, "magnetic_order": "none"}, "notes_on_the_results": {"notes": ["By Löwdin's projections in the DFT code, Ir1's d orbitals hold 7.83 electrons, and dxy + dx²−y² − (dxz + dyz)/2 − dz² is −0.08, with z along the axis of Vzz; Ir2's d orbitals hold 7.91 electrons, and dxy + dx²−y² − (dxz + dyz)/2 − dz² is −0.09, with z along the axis of Vzz. These counts move charge from anions to cations, so they compare only between sites with like neighbours, and to about 0.03 electron. A positive imbalance makes Vzz more positive, but uneven p orbitals, which aren't counted, often outweigh it.", "The gradient at Ir1 and Ir2 is less sure than the known error says.", "At Hf1, Hf2 and B, a coarser mesh of k-points may change the gradient by up to a quarter, or by 0.04 × 10²¹ V/m² where it is small."]}, "run_times": {"this_property": ["r²SCAN single point with electric field gradients (20 atoms, 640 k-points): 1.9 min on 4 vCPUs (Intel Xeon).", "r²SCAN single point with electric field gradients on a coarser k-mesh as a check (20 atoms, 324 k-points): 3.0 min on 4 vCPUs (Intel Xeon).", "r²SCAN single point (20 atoms, 324 k-points): 28 s on 16 vCPUs (AMD EPYC).", "Together these used 27 vCPU-minutes."]}}